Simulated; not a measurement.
{"formula": "Cs3La3PuO8", "space_group": "R-3m", "property": "relaxed structure and formation energy", "method": {"name": "r²SCAN", "program": "dft", "known_error": "On compounds of Pa to Cm in our tests, with or without rVV10, it missed over 50 measured formation enthalpies by 0.07 to 0.08 eV per atom and 147 volumes by 2.2% on average."}, "notes": ["A learned potential took the relaxation's first steps, and DFT finished it. No distortion of lower symmetry was looked for, except any that an order of spins or orbitals brings, so the crystal may be unstable against one.", "The values with spin–orbit coupling rest on a further run, with no atom moved and the spins started along c. All the others leave it out. With Pa to Cm we haven't tested the coupling's effect on the formation energy against measurement, and it can differ much between functionals and between programs.", "The hull is built from a list of measured and predicted phases of these elements, in the same method. Most of those were relaxed by a learned potential and then loosely by DFT, which in a few left the potential's cell as it was.", "In our tests the cohesive energies of Th to Cm missed by up to 1 eV per atom.", "The density takes Pu's mass number as 244.", "A label such as O1 counts that element's sites, in the structure's order.", "The formation energy is relative to bcc Cs, double hcp La, distorted δ-Pu (not its usual form, antiferromagnetic in r²SCAN, unlike the real metal) and O₂ molecules.", "Our list of phases has no other structure of this formula, so none was compared.", "A partly filled 5f shell has several states in r²SCAN, and a calculation can end in one that is up to 0.1 eV per atom above the lowest, with another gap and another ranking of the magnetic orders.", "The moments on plutonium are the spins alone, without the orbital moment, which opposes the spin and is usually as large or larger. The real moments on plutonium, and their order, may be quite different, or they may vanish.", "Plutonium has no stable isotope, so this crystal is radioactive.", "With spin–orbit coupling a gap in r²SCAN is usually too narrow, so it needn't be nearer the real one than the gap without.", "r²SCAN can choose the wrong magnetic order, or give one to a crystal that really has none."], "caution": "Some of these results are doubtful; see the notes after them.", "structure": {"cell": {"a": 7.404, "c": 20.869}, "sites": [["Cs", "9d", 0.5, 0, 0.5], ["La", "9e", 0.5, 0, 0], ["Pu", "3a", 0, 0, 0], ["O", "6c", 0, 0, 0.2783], ["O", "18h", 0.1544, 0.8456, 0.0528]], "relaxed_in": "r²SCAN", "before_relaxation": {"source": "a calculated one from the Alexandria database", "space_group": "R-3m", "cell": {"a": 7.423, "c": 21.025}, "sites": [["Cs", "9d", 0.5, 0, 0.5], ["La", "9e", 0.5, 0, 0], ["Pu", "3a", 0, 0, 0], ["O", "6c", 0, 0, 0.279], ["O", "18h", 0.1541, 0.8459, 0.0525]]}}, "values": {"formation_energy_eV_per_atom": -2.938, "energy_above_hull_meV_per_atom": 19, "cohesive_energy_eV_per_atom": 5.59, "band_gap_eV": 1.23, "gap_is_direct": false, "least_direct_gap_eV": 1.27, "density_g_per_cm3": 5.97, "volume_Å3_per_atom": 22.01, "magnetic_order": "ferromagnetic", "kind_of_order_is_decided_in_this_method": false, "net_moment_μB_per_formula_unit": 4.0, "formation_energy_with_spin_orbit_eV_per_atom": -2.948, "band_gap_with_spin_orbit_eV": 0.97, "dimensions_of_bonding": 3, "is_polar": false, "nearest_neighbours_Å": {"Pu–O": 2.27, "La–O": 2.43, "Cs–O": 3.15}, "neighbours": {"Cs": "6 O (4 at 3.15 and 2 at 3.16 Å)", "La": "6 O (2 at 2.43 and 4 at 2.48 Å) [LaO₆ octahedron, angles 73 to 107°]", "Pu": "6 O at 2.27 Å [PuO₆ octahedron, angles 82 to 98°]", "O1": "3 La at 2.43 Å and 3 Cs at 3.16 Å", "O2": "1 Pu at 2.27 Å, 2 La at 2.48 Å and 2 Cs at 3.15 Å"}, "shortest_distances_of_other_pairs_Å": {"Cs–Cs": 3.7, "La–La": 3.7, "La–Pu": 3.7}, "lowest_mixture_of_other_formulas": [{"formula": "CsLaO2", "space_group": "P6_3/mmc", "share_of_atoms": 0.8, "formation_energy_eV_per_atom": -2.801, "structure_is_from": "the Materials Project"}, {"formula": "PuO2", "space_group": "Fm-3m", "share_of_atoms": 0.2, "formation_energy_eV_per_atom": -3.581, "structure_is_from": "the Materials Project"}], "energy_above_that_mixture_meV_per_atom": 19}, "notes_on_the_results": {"notes": ["Through its 6 O, La shares edges with 4 La and 2 Pu. Through its 6 O, Pu shares edges with 6 La. That count leaves out Cs.", "The magnetic order is undecided, since the lowest states are too close to rank with confidence.", "The gap depends on the order: in r²SCAN and on the same k-points, another state, with opposed spins and no net moment, has a gap that is 0.08 eV wider.", "A distortion to a lower symmetry shifts atoms by up to 0.01 Å, which is averaged out in the structure that is given.", "The band gap is indirect, from Γ to the zone-boundary point k = (0, 0, 1.5). Both edges of the gap belong to the majority spin. The least direct gap within one spin lies at the zone-boundary point k = (0, 0, 1.5). r²SCAN puts the filled 5f levels of plutonium too high and the empty ones too low, so the real gap may be much wider than r²SCAN's, as it was by 1.5 to 2 eV in our tests of three dioxides. Here k is in the reciprocal axes of the conventional cell.", "A run with spin–orbit coupling can settle in several states, so it was started both afresh and from the saved density of a run without the coupling. The start from the density gives the values with the coupling, since it ended 46 meV per Pu atom below the fresh start, which had a gap of 1.34 eV. These starts can't rule out a still lower state. Each run that read the density was on the DFT code, and its time includes a repeat of the run that saved it."]}, "run_times": {"relaxation_and_ground_state": ["The learned potential PET-OMat, first guess at the structure, which DFT may not use (15 atoms): 7 s on 4 vCPUs (AMD EPYC).", "r²SCAN single point, 5 runs (spin-polarised): from 29 s (15 atoms, 36 k-points, light settings) to 2.0 min (15 atoms, 3×3×3 k-mesh) on 4 vCPUs (Intel Xeon), summing to 4.7 min.", "r²SCAN single point, 7 runs (spin-polarised): from 36 s (15 atoms, 5×5×5 k-mesh) to 2.6 min (30 atoms, 64 k-points) on 16 vCPUs, summing to 8.7 min.", "r²SCAN relaxation, 2 runs (spin-polarised): 44 s (15 atoms, 3×3×3 k-mesh, 6 steps) and 4.0 min (30 atoms, 15 k-points, 7 steps) on 16 vCPUs (Intel Xeon).", "r²SCAN single point with band energies, 4 runs (15 atoms, spin-polarised): from 32 s (24 k-points, bands at 14 k-points) to 84 s (5×5×5 k-mesh, bands at 69 k-points) on 16 vCPUs (Intel Xeon), summing to 4.5 min.", "r²SCAN+SOC single point with band energies, 2 runs (15 atoms, 24 k-points): 2.7 min (bands at 14 k-points) and 14 min (with a search for the band edges over many further k-points) on 16 vCPUs (Intel Xeon).", "r²SCAN+SOC single point with band energies, 2 runs (15 atoms, 24 k-points): 7.5 min (bands at 14 k-points) and 35 min (with a search for the band edges over many further k-points) on 4 vCPUs (Intel Xeon).", "Together these used 12 vCPU-hours."]}}